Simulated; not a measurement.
{"formula": "Ta5GaB2", "space_group": "I4/mcm", "property": "optical response and colour of a metal", "method": {"name": "r²SCAN", "program": "dft", "known_error": "In our tests on 21 metals, its reflectance near 633 nm missed the measured one by 4 percentage points in the median, but by 19 to 28 in copper, TiN and AuAl₂, and in an earlier test by 38 in VN."}, "notes": ["The spectrum is that of independent particles, without local fields or spin–orbit coupling. The free electrons' damping isn't calculated, but taken as 0.1 eV. The transitions between bands are smeared by 0.1 eV, and their lifetimes, which would smooth peaks and dips, are left out.", "A reflectance is a flat surface's at normal incidence, and the colour is that of its mirror reflection in daylight. They and ε are means over polarisations. The film is free-standing and has that mean ε, and the sunlight is AM1.5G. The sphere is far smaller than the wavelength, and a value for a range is a mean over photon energy.", "The lowest plasmon is taken as the first energy at which ε₁ rises through zero with an ε₂ under 2, or under 5 if that zero is sharp. The strongest peak of energy loss can lie far higher. Over 8 eV ε₁ often grazes zero, so the plasmon can be many eV wide, and another zero could have counted. Its energy hasn't been tested against measurement."], "values": {"unscreened_plasma_energy_of_free_electrons_eV": 3.12, "least_unscreened_plasma_energy_over_polarisations_eV": 3.02, "polarisation_of_plasmon_and_onset": "none, as they are those of the mean ε", "lowest_plasmon_eV": 21.75, "interband_onset_eV": null, "reflectance_percent": {"450 nm": 46, "550 nm": 49, "633 nm": 50, "650 nm": 51}, "permittivity_at_633_nm": {"ε1": 4.2, "ε2": 20}, "interband_ε2": {"0.5 eV": 56, "0.75 eV": 41, "1 eV": 31, "1.25 eV": 26, "1.5 eV": 22, "2 eV": 19, "3 eV": 14, "5 eV": 11}, "colour_CIELAB": {"L*": 75, "a*": 0, "b*": 3, "C*": 3}, "sunlight_absorbed_by_an_opaque_piece_percent": 47, "daylight_through_a_10_nm_film_percent": 24, "width_of_hyperbolic_range_eV": 0.0, "absorption_of_a_small_sphere_in_water_um2_per_um3": {"400 to 700 nm": 13, "700 to 1350 nm": 5.3}, "mean_interband_ε2_from_800_to_2500_nm": 33}, "structure": {"cell": {"a": 6.257, "c": 11.656}, "sites": [["Ta", "4c", 0, 0, 0], ["Ta", "16l", 0.1675, 0.6675, 0.1356], ["Ga", "4a", 0, 0, 0.25], ["B", "8h", 0.3801, 0.8801, 0]], "relaxed_in": "r²SCAN", "starting_structure": "a calculated one from the Alexandria database"}, "ground_state": {"method": "r²SCAN", "program": "dft", "energy_above_hull_meV_per_atom": 19, "magnetic_order": "none"}, "notes_on_the_results": {"notes": ["The free electrons' plasma energy is 3.12 eV (3.2 across c and 3.0 along c). The mean ε₁ first rises through zero at 0.91 eV, but with an ε₂ of 34 that is too damped to count as a plasmon. The lowest zero that is sharp, or has little loss, is the plasmon at 21.75 eV.", "The mean ε₂ of the transitions between bands is already over 1 at 0.3 eV, the lowest energy that is looked at, so no onset is given. A clear window, in which it stays under 1 just above the plasmon, is looked for only where the plasmon lies under 5 eV.", "At 633 nm, depending on the polarisation, it reflects 53% across c and 45% along c, a contrast of 8 points.", "The absorption of a small sphere of it in water has no strong, clear peak between 0.5 and 5 eV, but rises to 39 μm² per μm³ by 5 eV. The sphere's plasmon needs ε₁ near −3.5 and a small ε₂.", "From 7.20 eV to 8 eV, the highest that is looked at, ε₁ is negative for one polarisation and positive for another, and that is the widest of several such stretches. But to count as hyperbolic it has to be larger in size than ε₂ in both, and no such range is 0.05 eV wide. Within that stretch it comes nearest at 7.57 eV, where ε is 0.92 + 8.7i across c and −1.1 + 9.7i along c."]}, "run_times": {"this_property": ["r²SCAN single point with independent-particle optics (16 atoms, 245 k-points, 207 bands, k·p interpolation between the k-points): 2.4 min on 4 vCPUs (AMD EPYC)."]}}